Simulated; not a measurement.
{"formula": "MgFeScO4", "space_group": "Imma", "property": "effective masses", "method": {"name": "r²SCAN+U without spin–orbit coupling or phonons, as the bare bands' conductivity masses, averaged over each edge's carriers at 300 K", "program": "The DFT code and BoltzTraP2 26.3.1"}, "notes": ["A carrier's mass is the harmonic mean over directions.", "The distance to the next band is the least at one k-point, among the states within 0.1 eV of the edge.", "The moments are held in their order, which a real crystal may have lost at 300 K. Another order, even of nearly the same energy, can halve or double a heavy mass.", "Values are capped at 50 mₑ. A heavier mass is only rough, and the interpolation's noise can make it far too light.", "These masses can depend strongly on the U, and with the same U two codes differed by a quarter in one of our tests. Real carriers in such a crystal may hop as small polarons, which are left out.", "The remaining notes are on the crystal's structure and ground state.", "In our tests on oxides, the gap in r²SCAN with a U missed measured ones by 0.5 eV on average, and was about as often too wide as too narrow.", "r²SCAN+U can choose the wrong magnetic order, or give one to a crystal that really has none."], "caution": "Some of these results are doubtful; see the notes after them.", "structure": {"cell": {"a": 5.992, "b": 6.113, "c": 8.516}, "sites": [["Mg", "4c", 0.25, 0.25, 0.25], ["Fe", "4e", 0, 0.25, 0.6292], ["Sc", "4a", 0, 0, 0], ["O", "8h", 0, 0.0095, 0.2456], ["O", "8i", 0.2401, 0.25, 0.0045]], "relaxed_in": "r²SCAN+U (U = 2.5 eV on Fe)", "starting_structure": "a calculated one from the Alexandria database"}, "values": {"electron_mass_mₑ": 6.3, "electron_masses_by_direction_mₑ": {"along a": 3.9, "along b": 4.6, "along c": "over 50"}, "electron_density_of_states_mass_mₑ": 6.4, "effective_density_of_conduction_states_at_300_K_per_cm3": 4.1e+20, "distance_to_the_next_conduction_band_of_its_spin_eV": 0.05, "hole_mass_mₑ": 2.8, "hole_masses_by_direction_mₑ": {"along b": 1.4, "along a": 3.4, "along c": 20}, "hole_density_of_states_mass_mₑ": 4.9, "effective_density_of_valence_states_at_300_K_per_cm3": 2.7e+20, "distance_to_the_next_valence_band_of_its_spin_eV": 0.0}, "ground_state": {"method": "r²SCAN+U", "program": "dft", "energy_above_hull_meV_per_atom": 48, "magnetic_order": "antiferromagnetic"}, "notes_on_the_results": {"notes": ["Electrons: 3.91 mₑ along a, 4.62 along b and 590 along c, with a harmonic mean of 6.33. Their density-of-states mass, with all bands and valleys, is 6.44 mₑ. At the edge's own wavevector, the next band of its spin lies 0.13 eV higher. Among the states within 0.1 eV of the edge, that vertical distance falls to about 0.05 eV.", "The magnetic cell is twice as large as the crystal's primitive cell. That folds the bands, so the next band can be the same one, brought from another wavevector."], "on_the_method": {"known_error": "We have no test on magnets or on bands as narrow as its electrons', whose masses depend strongly on the functional and the U, and whose real carriers often hop as small polarons."}}, "run_times": {"this_property": ["r²SCAN+U single point with band energies, 5 runs (28 atoms, 144 k-points, spin-polarised): from 37 s (bands at 45 k-points) to 89 s (bands at 320 k-points) on 16 vCPUs (AMD EPYC), summing to 5.6 min.", "BoltzTraP2, band interpolation and Boltzmann transport (28 atoms, 34 bands, 508 irreducible k-points): 11 s on 4 vCPUs (AMD EPYC).", "Together these used 90 vCPU-minutes."]}}